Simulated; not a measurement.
{"material": "amorphous Bi₆₇Si₂₀Al₁₃ oxide", "family": "optical oxide films and glasses", "design": {"base": "Bi", "second": "Si", "second_percent": 20, "third": "Al", "third_percent": 13, "fourth": null, "fourth_percent": 0}, "nominal_atomic_percent": {"Al": 5.0, "Bi": 25.77, "O": 61.54, "Si": 7.69}, "method": "One cell of this glass, which learned potentials quenched from the melt and DFT then relaxed. One cell's values scatter about the glass's. Springs kept the hot anions from pairing. So fast a quench leaves more disorder than a real glass has, and the composition may really crystallise or unmix. VASP then calculated the cells in r²SCAN+rVV10 at one k-point, without spin. A cell counts as relaxed if no force is over 0.15 eV/Å. A learned potential proposes how the ions follow a strain or a field, and directions in which it slides are pinned. That can leave one cell's modulus a fifth too high. The moduli are Voigt's averages, an upper bound. Neighbours are counted within 1.32 times the cation's usual distance to its three nearest anions, and their means are over the cations. The mean bond length averages each kind of bond's median. The formation energy is from the elements' crystals and molecules, whose runs had their own cutoff and k-meshes, with no correction. The electrons' responses are plain r²SCAN's. The spectrum is of independent electrons on a finer mesh, with the empty bands raised by HSE06's shift. Tauc's line is fitted where α is 30,000 to 200,000 per cm, and no gap is given where it ends well below the cells' lowest transitions. The index is at 633 nm, from ε∞ in a finite field, with that spectrum's dispersion.", "check_against_measurements": {"summary": "Against measurements on dense films and bulk glasses of oxides and oxynitrides, this method's mean error, and its root-mean-square error in a change, were: density 1% low and 5% (45 cases); Young's modulus 18% low and 21% (29 cases); index 1% high and 3% (34 cases); dielectric constant κ 3% low and 37% (76 cases); Tauc gap 13% low and 23% (31 cases, and 1 with no value). Over amorphous materials of all sorts, they were 1% high and 2% for 50 bond lengths, and 1% high and 13% for 53 coordination numbers. No formation energy or thermal conductivity was compared.", "properties": {"density": {"bar": "met", "least_change_taken_as_resolved": "12%"}, "Young's modulus": {"bar": "missed, with an error in a change of 21% (23% among films), against a bar of 11% and 64% for predicting no change", "least_change_taken_as_resolved": "26%"}, "refractive index": {"bar": "missed, with an error in a change of 4.1% among films, against a bar of 3.5% and 19% for predicting no change", "least_change_taken_as_resolved": "7%"}, "dielectric constant κ": {"bar": "missed, with an error in a change of 37% (45% among films), against a bar of 15% and 90% for predicting no change", "least_change_taken_as_resolved": "57%"}, "Tauc gap": {"bar": "missed, with an error in a change of 23%, against a bar of 9% and 39% for predicting no change", "least_change_taken_as_resolved": "26%"}, "mean bond length": {"bar": "missed, with an error in a change of 2.7% among films, against a bar of 2% and 22% for predicting no change", "least_change_taken_as_resolved": "4%"}, "mean coordination number": {"bar": "missed, with an error in a change of 13% (15% among films), against a bar of 10% and 69% for predicting no change", "least_change_taken_as_resolved": "17%"}}}, "atoms_in_the_cell": {"Al": 5, "Bi": 25, "O": 59, "Si": 7}, "density_g_per_cm3": 7.303, "youngs_modulus_gpa": 60.042, "mean_coordination": 4.973, "mean_bond_length_angstrom": 2.146, "formation_energy_ev_per_atom": -1.94, "bulk_modulus_gpa": 44.602, "shear_modulus_gpa": 23.534, "hse06_gap_between_levels_at_gamma_ev": 3.59, "failures": ["It gave no response to a field. Its Born charges missed their sum rule by over 0.1 e an atom, as a stalled run's can, and it is left out."], "structure_from_the_learned_potential": {"cubic_cell_side_angstrom": 11.576, "positions_angstrom": {"Al": [[10.716, 6.551, 7.27], [4.405, 7.564, 6.584], [3.106, 4.162, 11.529], [11.495, 0.697, 7.311], [3.501, 6.634, 9.303]], "Bi": [[4.822, 4.019, 8.498], [5.535, 6.613, 0.16], [10.136, 11.266, 0.976], [9.317, 3.756, 0.639], [7.828, 1.38, 3.685], [0.83, 2.555, 1.107], [4.197, 2.324, 3.61], [7.951, 1.377, 9.968], [1.852, 8.466, 11.325], [6.9, 7.007, 8.35], [10.034, 7.192, 10.45], [8.758, 4.276, 8.066], [1.696, 0.348, 9.999], [4.439, 0.109, 0.916], [5.027, 10.032, 9.18], [3.143, 8.649, 3.836], [10.927, 3.414, 4.595], [10.718, 9.406, 3.962], [7.864, 7.17, 4.89], [1.166, 8.988, 7.715], [2.058, 5.392, 5.768], [9.256, 9.827, 7.533], [5.698, 10.704, 5.874], [1.256, 0.556, 4.248], [0.864, 3.772, 9.081]], "O": [[7.449, 9.035, 1.157], [4.376, 8.087, 8.36], [5.567, 2.108, 1.752], [1.203, 9.111, 4.393], [6.781, 10.822, 10.807], [9.085, 1.569, 0.559], [9.67, 0.88, 7.605], [4.479, 0.189, 7.381], [4.807, 4.299, 0.374], [5.807, 1.309, 4.422], [6.208, 8.385, 10.518], [6.767, 8.767, 3.742], [3.232, 0.734, 2.587], [10.837, 8.814, 1.785], [0.212, 1.523, 8.929], [3.637, 7.194, 11.103], [3.351, 6.941, 5.214], [10.934, 11.532, 2.884], [1.329, 5.353, 3.764], [6.726, 4.949, 7.731], [0.121, 6.298, 1.65], [9.297, 6.721, 0.88], [8.528, 6.04, 9.635], [7.249, 4.045, 1.044], [9.94, 7.216, 3.533], [6.111, 7.281, 6.245], [1.166, 2.517, 3.551], [0.095, 3.807, 10.99], [0.876, 9.982, 9.654], [10.692, 8.131, 8.12], [2.18, 4.75, 1.318], [5.389, 10.361, 2.243], [2.958, 4.835, 9.898], [3.127, 10.132, 11.513], [3.796, 5.826, 7.582], [2.634, 2.463, 11.534], [11.574, 1.556, 5.735], [4.07, 9.23, 5.906], [8.8, 9.003, 10.409], [3.208, 2.572, 7.643], [10.975, 5.257, 8.454], [2.55, 7.226, 2.229], [8.916, 2.745, 5.697], [7.991, 10.987, 2.76], [5.385, 5.968, 9.733], [3.168, 1.243, 5.322], [11.194, 10.501, 6.91], [8.014, 0.327, 5.638], [8.742, 3.325, 10.098], [8.89, 8.842, 5.712], [9.895, 3.033, 2.883], [0.613, 6.762, 6.355], [7.383, 2.027, 7.782], [1.881, 7.49, 9.311], [9.082, 6.218, 6.721], [1.822, 0.252, 7.355], [0.455, 0.514, 0.197], [6.552, 9.994, 7.757], [6.144, 2.31, 10.752]], "Si": [[8.485, 1.509, 6.685], [3.17, 1.108, 6.96], [10.385, 7.233, 1.974], [1.589, 5.928, 2.283], [6.895, 9.796, 2.516], [5.994, 3.155, 0.572], [7.387, 9.36, 11.14]]}}, "structure_relaxed_by_dft": {"cubic_cell_side_angstrom": 11.391, "positions_angstrom": {"Al": [[10.667, 6.454, 7.018], [4.261, 7.331, 6.445], [2.969, 4.092, 11.384], [11.179, 0.782, 7.262], [3.436, 6.401, 9.13]], "Bi": [[5.34, 3.42, 8.493], [5.538, 6.409, 0.201], [9.988, 11.022, 1.028], [9.255, 3.98, 0.487], [7.706, 1.674, 3.306], [0.774, 2.415, 1.172], [4.161, 2.302, 3.671], [8.075, 1.313, 9.907], [1.849, 8.269, 11.193], [6.694, 6.875, 8.216], [10.041, 7.173, 10.095], [8.829, 4.212, 7.819], [1.685, 0.282, 9.869], [4.349, 0.166, 0.891], [4.925, 9.809, 9.064], [3.002, 8.542, 3.796], [10.845, 3.622, 4.435], [10.373, 9.311, 4.015], [7.708, 6.91, 4.746], [1.129, 8.913, 7.549], [2.177, 5.214, 5.716], [8.893, 9.776, 7.393], [5.617, 10.436, 5.716], [1.158, 0.59, 4.35], [0.971, 3.664, 8.913]], "O": [[7.45, 9.02, 1.173], [4.474, 7.811, 8.283], [5.666, 2.098, 1.792], [1.058, 9.029, 4.428], [6.669, 10.672, 10.593], [8.967, 1.691, 0.545], [9.381, 1.178, 7.565], [4.464, 0.077, 7.344], [4.656, 4.201, 0.456], [5.853, 1.303, 4.419], [6.221, 8.185, 10.38], [6.698, 8.662, 3.726], [3.154, 0.77, 2.588], [10.62, 8.793, 1.69], [0.113, 1.407, 8.928], [3.621, 6.996, 10.946], [3.43, 6.681, 4.875], [10.745, 0.114, 2.924], [0.974, 5.311, 3.718], [6.723, 4.767, 7.484], [11.363, 6.23, 1.479], [9.014, 6.73, 0.716], [8.559, 5.946, 9.292], [7.121, 4.177, 0.967], [9.678, 7.183, 3.393], [5.981, 7.1, 6.097], [1.195, 2.579, 3.578], [0.088, 3.693, 10.82], [0.75, 9.797, 9.54], [10.501, 7.981, 7.916], [2.041, 4.624, 1.379], [5.34, 10.291, 2.259], [2.744, 4.771, 9.787], [3.145, 9.945, 11.362], [3.534, 5.85, 7.334], [2.585, 2.365, 11.377], [0.037, 1.767, 5.802], [3.792, 8.991, 5.911], [8.764, 8.976, 10.193], [3.318, 2.461, 7.693], [10.937, 5.211, 8.273], [2.331, 7.135, 2.195], [8.409, 2.388, 5.333], [7.945, 10.908, 2.841], [5.351, 5.659, 9.587], [3.196, 1.203, 5.314], [10.86, 10.478, 6.689], [7.786, 11.287, 6.008], [8.533, 3.36, 9.846], [8.752, 8.535, 5.675], [9.765, 3.289, 2.7], [0.814, 6.699, 6.253], [6.963, 1.964, 7.678], [1.91, 7.44, 9.132], [9.188, 5.888, 6.277], [1.781, 0.235, 7.288], [0.525, 0.345, 0.314], [6.427, 9.626, 7.605], [6.088, 2.319, 10.564]], "Si": [[8.08, 1.397, 6.587], [3.178, 1.031, 6.951], [10.092, 7.229, 1.821], [1.375, 5.834, 2.243], [6.84, 9.729, 2.53], [5.931, 3.166, 0.581], [7.349, 9.234, 10.955]]}}, "run_times": ["melt and quench on the learned potential PET-MAD-S 1.6 (with VASP's single points, to correct its pressure), 6 runs (96 to 104 atoms): 6,517 to 7,148 s each on 4 vCPUs (AMD EPYC).", "r²SCAN+rVV10 relaxation in VASP, 6 runs (96 to 104 atoms): 402 to 1,143 s each on 16 vCPUs (AMD EPYC, Intel Xeon).", "r²SCAN response to a field in VASP, with no result: 6,671 s on 16 vCPUs (AMD EPYC).", "r²SCAN+rVV10 elastic constants in VASP, 6 runs (96 to 104 atoms): 697 to 2,567 s each on 16 vCPUs (AMD EPYC, Intel Xeon).", "HSE06 levels in VASP, 4 runs (96 to 104 atoms): 224 to 254 s each on 16 vCPUs (AMD EPYC, Intel Xeon).", "r²SCAN optical spectrum in VASP, 4 runs (96 to 104 atoms): 528 to 827 s each on 16 vCPUs (AMD EPYC, Intel Xeon).", "r²SCAN response to a field in VASP, 3 runs (96 to 104 atoms): 3,865 to 5,788 s each on 16 vCPUs (AMD EPYC, Intel Xeon).", "a step, with no result, 3 runs: 3,657 to 4,752 s each on 16 vCPUs (AMD EPYC).", "r²SCAN+rVV10 force constants in VASP (99 atoms): 767 s on 16 vCPUs (AMD EPYC)."]}